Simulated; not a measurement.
{"formula": "Ag2TeS", "space_group": "P1", "property": "effective masses", "method": {"name": "r²SCAN+rVV10 without spin–orbit coupling or phonons, as the bare bands' conductivity masses, averaged over each edge's carriers at 300 K", "program": "The DFT code and BoltzTraP2 26.3.1"}, "notes": ["A carrier's mass is the harmonic mean over directions.", "The distance to the next band is the least at one k-point, among the states within 0.1 eV of the edge.", "Spin–orbit coupling on its heavy atoms can change the masses markedly.", "Coordinates of k are in the reciprocal axes of the conventional cell.", "The remaining notes are on the crystal's structure and ground state.", "r²SCAN+rVV10 puts Cu's and Ag's filled d levels too high, so such a compound's gap is typically 0.6 to 1.1 eV too narrow, and can close."], "caution": "Some of these results are doubtful; see the notes after them.", "values": {"electron_mass_mₑ": 0.38, "electron_masses_by_direction_mₑ": {"at 5° from [1−11]": 0.26, "at 15° from [11−1]": 0.35, "at 18° from [1−1−1]": 0.87}, "electron_density_of_states_mass_mₑ": 0.69, "effective_density_of_conduction_states_at_300_K_per_cm3": 1.5e+19, "conduction_bottom_at": "near k = (0.39, 0.13, 0.24)", "distance_to_the_next_conduction_band_eV": 0.57, "hole_mass_mₑ": 1.1, "hole_masses_by_direction_mₑ": {"at 15° from [11−1]": 0.76, "at 16° from [1−11]": 0.91, "at 12° from [011]": 3.2}, "hole_density_of_states_mass_mₑ": 2.2, "effective_density_of_valence_states_at_300_K_per_cm3": 8.4e+19, "valence_top_at": "near k = (0.58, 0.2, 0.32)", "distance_to_the_next_valence_band_eV": 0.56}, "structure": {"cell": {"a": 6.109, "b": 5.988, "c": 6.145, "alpha": 77.91, "beta": 67.31, "gamma": 65.83}, "sites": [["Ag", "1a", 0, 0, 0], ["Ag", "1a", 0.0445, 0.5522, 0.5209], ["Ag", "1a", 0.1096, 0.4656, 0.0438], ["Ag", "1a", 0.5042, 0.296, 0.613], ["Te", "1a", 0.3062, 0.0902, 0.3846], ["Te", "1a", 0.4966, 0.6492, 0.8539], ["S", "1a", 0.7031, 0.4102, 0.1487], ["S", "1a", 0.9333, 0.9685, 0.6084]], "relaxed_in": "r²SCAN+rVV10", "starting_structure": "a calculated one from the Alexandria database"}, "ground_state": {"method": "r²SCAN+rVV10", "program": "dft", "energy_above_hull_meV_per_atom": 68, "magnetic_order": "none"}, "notes_on_the_results": {"notes": ["The gap of these bands, 0.60 eV, is well under HSE06's with spin–orbit coupling, 1.01, so a light band's mass is probably too light.", "The remaining notes are on the crystal's structure and ground state.", "The crystal's relaxation moved far from the starting structure."], "on_the_method": {"known_error": "These bands' gap is far from HSE06's, which our tests don't cover, and a light band's mass can then be off by a factor of two or more."}}, "run_times": {"this_property": ["r²SCAN+rVV10 single point with band energies, 6 runs (8 atoms, 150 k-points): from 11 s (bands at 2 k-points) to 43 s (bands at 320 k-points) on 16 vCPUs (Intel Xeon), summing to 2.3 min.", "BoltzTraP2, band interpolation and Boltzmann transport (8 atoms, 3 bands, 690 irreducible k-points): 10 s on 4 vCPUs (AMD EPYC).", "Together these used 38 vCPU-minutes."]}}